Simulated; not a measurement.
{"property": "XPS core-level shifts at a defect", "host": "bulk 2H-MoS₂", "formula": "MoS2", "space_group": "P6_3/mmc", "defect": "P on a site of S next to Re on a site of Mo", "symbol": "P_S–Re_Mo(0)", "charge": 0, "series": ["Core-level shifts of P in bulk 2H-MoS₂", "Core-level shifts of Re in bulk 2H-MoS₂", "Core-level shifts of the host's atoms around a guest on a site of S next to Re on a site of Mo in bulk 2H-MoS₂"], "method": "Every value is calculated by DFT, and not measured, in the plane-wave PAW program VASP 6.6.1. The cell has 120 sites, on the measured lattice (Physical Review B 65, 0921051, 2002), with one mean-value k-point, a cutoff of 320 eV and the PAW files Mo_sv, P_GW, Re_pv and S_GW. The start is the lowest state of this charge in an earlier search of many sites, shapes and spins, in r²SCAN and HSE06. Its relaxation is in the meta-GGA r²SCAN, as a closed shell. That state's bonds, charges and core levels are used to choose at most three atoms, within 5.5 Å of the defect. On that structure, r²SCAN, the screened hybrid HSE06 and the GGA PBEsol give each one's binding energy as the difference of two total energies (ΔSCF), without and with a whole core hole. Its electron leaves the cell, the valence electrons relax, and the atoms and the other core electrons are held. The hole has no spin, and there is no spin–orbit coupling. Such an energy holds a constant of the PAW file, so only its shift is given, from a reference in the same supercell. Our own code aligns each cell with the perfect one by its far atoms' core levels, and takes out the potential of a charged defect's images, as Kumagai and Oba's point charges (Phys. Rev. B 89, 195205) in the crystal's calculated static permittivity. Bader charges are from critic2, with the smooth valence density summed in the whole density's basins, so they can differ from all-electron ones. The warm-ups start from neutral atoms' density, which in a charged cell draws a harmless warning from VASP's mixer (BRMIX).", "definitions": "A positive shift is to a higher binding energy. It's that between two peaks of one sample, with one Fermi level, in the limit of few defects. A defect that moves the Fermi level also moves all the peaks together, which isn't counted. A charged defect's own potential is counted, with no screening by free carriers or by a nearby defect of the other sign. The initial-state part is from the Kohn–Sham core level in the ground state, and the screening part is the rest, which is negative where the electrons screen the hole better than at the reference. The final state is the one that an SCF with a closed shell reached, and there are no satellites, widths or intensities. Few atoms lie beside a dilute defect, so a shift doesn't show that its peak could be seen. A small v is a vacancy.", "lab_check": "This method missed its lab check, whose mark was a mean miss of 25%. On 36 shifts of a host's atom with one or two known bonds changed, r²SCAN's mean miss was 0.63 eV, or 56% of the measured shifts' mean size (59% in HSE06 and 52% in PBEsol). Of the 34 that were measured at 0.3 eV or more, it gave 33 the right sign and 1 almost no shift, but it gave the smaller shift of Si–H in silicon the wrong sign. All are lines of O, C, Si, Ge or As, so no metal's line was checked, and none was measured at a lone defect in a bulk crystal. They are of the same bond at a surface, at an interface or in a film, where its strain, screening and charge differ. Our shift was too large in 13 of the 14 where our defect was charged (mostly O–H), and too small in 15 of the 22 where it was neutral. On 6 shifts between two forms of a guest, mostly in heavily doped or implanted samples, r²SCAN's mean miss was 2.55 eV (89%), with every sign right. Most of that miss is from two shifts in SiO₂ between forms of opposite charge, which it made about 2.5 times too large.", "known_error": "In our tests in r²SCAN, a cell about twice as large moved 35 shifts at 16 charged defects by a mean 0.02 eV (1.5% of their mean size) and at most 0.08, and 12 shifts at 6 neutral ones by a mean 0.04 eV (6%) and at most 0.15, at a deep defect in silicon. A cutoff of 600 eV with harder PAW files for the light elements moved 20 shifts by a mean 0.01 eV (0.7%). Like atoms' core levels in the perfect cells differ by up to 0.04 eV, and mostly by under 0.01, so a shift of under 0.1 eV means little. Searching 61 defects again, with three times the random moves, found a lower state at 7 of their 183 stable charges (4%).", "notes": ["In our tests on a few gas molecules, the frozen core of this PAW file for P made P 2p shifts about 8% larger than all-electron ΔSCF's in PySCF.", "Re's PAW file holds its 5s shell frozen. It wasn't tested, but in our tests on gas molecules such files made Hf's, Ta's and Pt's 4f shifts 20, 16 and 3% larger than all-electron ΔSCF's in PySCF.", "In our tests on a few gas molecules, the frozen core of this PAW file for S made S 2p shifts about 6% larger than all-electron ΔSCF's in PySCF."], "lines": [{"line": "P 2p", "atom": "P1", "which": "the defect's own P", "neighbours_in_r²SCAN": "1 Re at 2.42 Å, 2 Mo at 2.44 Å and 2 S at 3.13 Å", "Bader_charge_in_r²SCAN_e": -0.3, "against": "the line of P_S(-1) in the same crystal", "shift_eV": {"r²SCAN": 0.69, "HSE06": 0.7, "PBEsol": 0.65}, "agreement_between_methods": "The three methods agree on the sign. They span 0.05 eV, or 7% of their mean size.", "parts_in_r²SCAN_eV": {"initial_state": 0.65, "screening": 0.04}, "alignment_and_images_included_in_r²SCAN_eV": 0.22, "reference_sites_in_r²SCAN": [{"neighbours": "3 Mo at 2.44 Å", "Bader_charge_e": -0.42}]}, {"line": "Re 4f", "atom": "Re2", "which": "the defect's own Re", "neighbours_in_r²SCAN": "5 S at 2.37 to 2.39 Å and 1 P at 2.42 Å", "Bader_charge_in_r²SCAN_e": 0.8, "against": "the line of Re_Mo(+1) in the same crystal", "shift_eV": {"r²SCAN": -0.69, "HSE06": -0.73, "PBEsol": -0.67}, "agreement_between_methods": "The three methods agree on the sign. They span 0.06 eV, or 9% of their mean size.", "parts_in_r²SCAN_eV": {"initial_state": -0.72, "screening": 0.03}, "alignment_and_images_included_in_r²SCAN_eV": -0.27, "reference_sites_in_r²SCAN": [{"neighbours": "6 S at 2.38 Å", "Bader_charge_e": 0.92}]}, {"line": "S 2p", "atom": "S4", "which": "the S whose bonds the defect changes most, or one of several such, which is on or near a site of its own, 2.4 Å from the nearest part of the defect", "neighbours_in_r²SCAN": "1 Re at 2.38 Å and 2 Mo at 2.40 to 2.41 Å", "Bader_charge_in_r²SCAN_e": -0.57, "against": "the line of S in the perfect crystal", "shift_eV": {"r²SCAN": 0.27, "HSE06": 0.27, "PBEsol": 0.25}, "agreement_between_methods": "The three methods agree on the sign. They span 0.02 eV, or 8% of their mean size.", "parts_in_r²SCAN_eV": {"initial_state": 0.27, "screening": 0.0}, "alignment_and_images_included_in_r²SCAN_eV": -0.04, "reference_sites_in_r²SCAN": [{"neighbours": "3 Mo at 2.40 Å", "Bader_charge_e": -0.62}]}], "structure_in_r²SCAN": {"shape": "One P lies on a 3-fold site of S, with 1 Re at 2.42 Å, 2 Mo at 2.44 Å and 2 S at 3.13 Å. One Re lies on a 6-fold site of Mo, with 5 S at 2.37 to 2.39 Å and 1 P at 2.42 Å. Those two atoms are 2.42 Å apart.", "largest_force_eV_per_Å": 0.02, "triplet_above_the_closed_shell_at_this_structure_and_k_point_eV": 1.25, "nearest_and_most_shifted_atoms": {"columns": "atom, x, y and z (Å from the defect's middle), Bader charge (e), and initial-state shift (eV; Mo 3d, P 2p, Re 4f and S 2p) from its own site in the perfect crystal, or for one of the defect's own atoms from its reference", "rows": ["P1 -0.782 -0.451 0.806 -0.30 +0.65", "Re2 0.783 0.452 -0.805 +0.80 -0.72", "S3 -0.775 -0.448 -2.353 -0.57 +0.22", "S4 0.779 2.255 0.747 -0.57 +0.27", "S5 2.343 -0.452 0.747 -0.57 +0.26", "S6 0.780 2.277 -2.344 -0.57 +0.23", "S7 2.362 -0.464 -2.344 -0.57 +0.22", "Mo8 -0.784 -2.276 -0.810 +1.17 -0.24", "Mo9 -2.364 0.460 -0.810 +1.18 -0.24", "S10 -2.365 -3.185 0.757 -0.63 -0.06", "S11 -2.377 2.279 0.761 -0.62 -0.02", "S12 0.784 -3.198 0.761 -0.62 -0.02", "S13 -3.946 -0.453 0.756 -0.63 -0.05", "Mo14 2.370 3.192 -0.798 +1.25 +0.10", "Mo15 3.951 0.455 -0.798 +1.25 +0.09", "Mo16 2.374 -2.295 -0.793 +1.26 +0.07"]}, "references": {"P_S(-1)": "One P lies on a 3-fold site of S, with 3 Mo at 2.44 Å.", "Re_Mo(+1)": "One Re lies on a 6-fold site of Mo, with 6 S at 2.38 Å."}, "primitive_cell_Å": ["3.1690 0.0000 0.0000", "-1.5845 2.7444 0.0000", "0.0000 0.0000 12.3240"], "supercell_matrix": [[4, 0, 0], [0, -1, -1], [3, 5, 0]], "nearest_image_Å": 12.7}, "run_times": ["r²SCAN relaxation in VASP, with core levels and a triplet's single point, 3 runs (120 atoms): 537 to 598 s each on 16 vCPUs (AMD EPYC).", "r²SCAN relaxation of the perfect cell in VASP, with core levels (120 atoms): 196 s on 16 vCPUs (AMD EPYC).", "r²SCAN single point in VASP, and its Bader charges in critic2, 4 runs (120 atoms): 137 to 295 s each on 16 vCPUs (AMD EPYC, Intel Xeon).", "r²SCAN single points without a core hole and with each, in VASP, from a semilocal warm-up, 4 runs (120 atoms): 325 to 776 s each on 16 vCPUs (AMD EPYC, Intel Xeon).", "HSE06 single point without a core hole, in VASP, from a semilocal warm-up, 4 runs (120 atoms): 697 to 10,075 s each on 16 vCPUs (AMD EPYC, Intel Xeon).", "HSE06 single point with a core hole, in VASP, from a semilocal warm-up, 6 runs (120 atoms): 891 to 12,171 s each on 16 vCPUs (AMD EPYC, Intel Xeon).", "PBEsol single points without a core hole and with each, in VASP, from a semilocal warm-up, 4 runs (120 atoms): 154 to 519 s each on 16 vCPUs (AMD EPYC, Intel Xeon).", "PBEsol single point without a core hole, in VASP, from a semilocal warm-up (120 atoms): 152 s on 16 vCPUs (AMD EPYC)."]}